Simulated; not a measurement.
{"formula": "BaCu2P2S6", "space_group": "P-1", "property": "elastic stiffness", "method": {"name": "r²SCAN, from the stresses under strains of about 1% with the atoms relaxed, at 0 K", "program": "dft", "known_error": "In our tests of r²SCAN on semiconductors and insulators without moments, the bulk modulus was typically 6% from the measured one (167 crystals), and the shear modulus 4%, mostly too high (57)."}, "notes": ["The constants are the independent ones, in Voigt's notation, with x along a and y in the plane of a and b.", "The first three moduli are a polycrystal's, as Hill's means of Reuss's and Voigt's bounds, and they give the sound speeds and the Debye temperature. The hydrostatic bulk modulus is a single crystal's, in the limit of zero pressure. The minimum conductivity is Cahill's estimate of what vibrations alone would carry in the same solid fully disordered, at high temperature, and isn't the crystal's.", "An elastically stable crystal can still have unstable vibrations.", "The remaining notes are on the crystal's structure and ground state.", "r²SCAN puts Cu's and Ag's filled d levels too high, so such a compound's gap is typically 0.6 to 1.1 eV too narrow, and can close."], "structure": {"cell": {"a": 6.139, "b": 6.161, "c": 8.112, "alpha": 70.87, "beta": 80.43, "gamma": 62.43}, "sites": [["Ba", "1a", 0, 0, 0], ["Cu", "2i", 0.2182, 0.0914, 0.3797], ["P", "2i", 0.4997, 0.5032, 0.3581], ["S", "2i", 0.195, 0.8228, 0.6596], ["S", "2i", 0.1921, 0.4873, 0.3172], ["S", "2i", 0.4969, 0.8434, 0.2115]], "relaxed_in": "r²SCAN", "starting_structure": "a calculated one from the Alexandria database"}, "values": {"bulk_modulus_GPa": 37.5, "shear_modulus_GPa": 16.8, "young_modulus_GPa": 43.8, "poisson_ratio": 0.31, "elastically_stable": true, "elastic_constants_GPa": {"C11": 58.3, "C12": 19.3, "C13": 17.5, "C22": 74.1, "C23": 38.3, "C33": 68.3, "C44": 19.6, "C55": 8.4, "C66": 25.5, "C14": -4.0, "C15": 2.9, "C16": -0.4, "C24": -3.9, "C25": -4.4, "C26": 4.5, "C34": -6.9, "C35": 1.5, "C36": -5.3, "C45": -2.0, "C46": -1.4, "C56": -2.7}, "density_g_per_cm3": 3.35, "hydrostatic_bulk_modulus_GPa": 36.1, "bulk_modulus_bounds_GPa": [36.1, 39.0], "shear_modulus_bounds_GPa": [14.5, 19.1], "universal_anisotropy_index": 1.7, "bulk_over_shear_modulus": 2.24, "young_moduli_along_x_y_z_GPa": [50.5, 45.8, 43.5], "linear_compressibilities_along_x_y_z_per_TPa": [13.1, 5.69, 8.91], "longitudinal_sound_speed_km_per_s": 4.23, "transverse_sound_speed_km_per_s": 2.24, "mean_sound_speed_km_per_s": 2.5, "debye_temperature_K": 260, "minimum_lattice_thermal_conductivity_W_per_m_K": 0.59}, "ground_state": {"method": "r²SCAN", "program": "dft", "energy_above_hull_meV_per_atom": 77, "magnetic_order": "none"}, "run_times": {"this_property": ["r²SCAN relaxation in a fixed cell for the elastic constants, 13 runs (11 atoms, 75 k-points): from 8 s (1 step) to 22 s (6 steps) on 16 vCPUs (AMD EPYC), summing to 3.2 min."]}}